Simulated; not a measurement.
{"formula": "Rb2CuBr2Cl4", "space_group": "I4/mmm", "property": "refractive index and optical absorption", "method": {"name": "r²SCAN+rVV10 by independent particles, moved to HSE06's gap, without excitons, local fields, phonons or spin–orbit coupling", "program": "dft", "known_error": "We have no test on magnets, and in our tests on 54 other crystals with direct gaps over 1.2 eV, it missed the refractive index measured below the gap by 3% on average."}, "notes": ["The onsets share the error of HSE06's gap. In our tests on 44 magnetic insulators of 3d metals, HSE06 missed the measured gap, mostly an edge of absorption, by 0.7 eV on average, and was usually too wide.", "The remaining notes are on the crystal's structure and ground state.", "Without a U, the gap in r²SCAN+rVV10 of a compound with moments on an open d shell can be several times too narrow.", "r²SCAN+rVV10 can choose the wrong magnetic order, or give one to a crystal that really has none."], "caution": "Some of these results are doubtful; see the notes after them.", "structure": {"cell": {"a": 7.806, "c": 8.16}, "sites": [["Rb", "4d", 0, 0.5, 0.25], ["Cu", "2a", 0, 0, 0], ["Br", "4e", 0, 0, 0.3551], ["Cl", "8h", 0.2045, 0.2045, 0]], "relaxed_in": "r²SCAN+rVV10", "starting_structure": "a calculated one from the Alexandria database"}, "values": {"refractive_index_at_long_wavelengths": 1.99, "electronic_permittivity": 3.98, "refractive_index_at_589_nm": 2.18, "refractive_index_at_589_nm_by_polarisation": {"across c": 2.02, "along c": 2.46}, "birefringence_at_long_wavelengths": 0.358, "birefringence_at_589_nm": 0.442, "abbe_number": null, "onset_of_direct_absorption_at_1_per_μm_eV": 2.24, "onset_above_band_gap_eV": 0.51, "onset_of_direct_absorption_at_10_per_μm_eV": 3.21, "direct_absorption_at_589_nm_per_μm": 0.29, "efficiency_of_an_ideal_solar_cell_0.5_μm_thick_by_direct_absorption_percent": 11.7}, "ground_state": {"method": "r²SCAN+rVV10", "program": "dft", "energy_above_hull_meV_per_atom": 56, "magnetic_order": "antiferromagnetic", "kind_of_order_is_decided_in_this_method": false}, "notes_on_the_results": {"notes": ["Every transition is moved up by 1.05 eV, which makes the least direct gap 1.86 eV, as in HSE06. The band gap in HSE06 is 1.73 eV, and without phonons nothing is absorbed between the two.", "The transition across r²SCAN+rVV10's least direct gap is forbidden or nearly so: its Kane energy 2|p|²/m is under 0.01 eV. The first transition at that point whose mean Kane energy is 1 eV or more lies 1.47 eV higher.", "Direct absorption that is under 1 per μm, but can still matter in a thick piece, begins at the least direct gap of 1.86 eV.", "Some polarisation reaches 1 per μm at 2.22 eV, and at 2.85 eV all of them do, a spread of 0.62 eV. By axis, it is first reached at 2.22 eV across c and 2.85 eV along c. In between, the strongest absorption falls back to 0.70 per μm, at 2.36 eV.", "Up to 9 eV, the mean ε₂, smoothed by 0.1 eV, has 5 peaks, of which the lowest in energy and the most prominent are 7.2 at 3.4 eV, 4.3 at 4.0 eV, 1.2 at 5.3 eV and 2.1 at 7.8 eV.", "Light of 589 nm lies above the direct gap, so the index there is the real part of a complex one, which we haven't tested and which can change fast with the wavelength. The mean index rises by 0.1880 from 656 to 486 nm, for an Abbe number of 6.3, which doesn't count, since the crystal absorbs at or near those wavelengths.", "Sunlight (AM1.5G) offers 21.7 mA/cm² above the band gap of 1.73 eV, of which a film 500 nm thick on a mirror, with no reflection at its front, absorbs 9.0 by direct transitions. With only the radiative loss of a perfect absorber with that gap, a film's efficiency would be 11.7%. That is as uncertain as the absorption near the edge.", "The shift exceeds the gap that it corrects, so the strength of the absorption near the edge is uncertain. Where that absorption is strong, the index is uncertain too, even at long wavelengths. In a magnet one shift for all transitions is crude, and those within an ion's own shell, which colour many such crystals, are missing. Local fields, which are strong in a molecule or a molecular ion, would lower the index most along its bonds, and can halve the birefringence.", "The order of its spins splits polarisations that the given structure makes alike, so the spread of the onsets is unsure, and the birefringence may owe something to that order.", "The remaining notes are on the crystal's structure and ground state.", "The magnetic order is undecided, since the lowest states are too close to rank with confidence."]}, "run_times": {"this_property": ["HSE06 single point with band energies (18 atoms, 18 k-points, bands at 5 k-points, spin-polarised): 33 s on 16 vCPUs (Intel Xeon).", "r²SCAN+rVV10 single point with independent-particle optics (18 atoms, 96 k-points, 24-point k-mesh for the optics, 168 bands, k·p interpolation between the k-points, spin-polarised): 86 s on 16 vCPUs (Intel Xeon).", "r²SCAN+rVV10 single point with independent-particle optics (18 atoms, 96 k-points, 1 k-point for the optics, 28 empty bands, spin-polarised): 35 s on 16 vCPUs (Intel Xeon).", "Together these used 41 vCPU-minutes."]}}